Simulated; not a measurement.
{"formula": "BaSrAu4", "space_group": "P6/mmm", "property": "optical response and colour of a metal", "method": {"name": "r²SCAN", "program": "dft", "known_error": "In our tests on 21 metals, its reflectance near 633 nm missed the measured one by 4 percentage points in the median, but by 19 to 28 in copper, TiN and AuAl₂, and in an earlier test by 38 in VN."}, "notes": ["The spectrum is that of independent particles, without local fields or spin–orbit coupling. The free electrons' damping isn't calculated, but taken as 0.1 eV. The transitions between bands are smeared by 0.1 eV, and their lifetimes, which would smooth peaks and dips, are left out.", "A reflectance is a flat surface's at normal incidence, and the colour is that of its mirror reflection in daylight. They and ε are means over polarisations. The film is free-standing and has that mean ε, and the sunlight is AM1.5G. The sphere is far smaller than the wavelength, and a value for a range is a mean over photon energy. The dip is the lowest clear local minimum from 390 to 750 nm, and its place is only rough.", "r²SCAN puts the filled d bands of Au too high, so any transitions from them begin too low, in a true metal by some tenths of an eV.", "The lowest plasmon is taken as the first energy at which ε₁ rises through zero with an ε₂ under 2, or under 5 if that zero is sharp. The strongest peak of energy loss can lie far higher."], "structure": {"cell": {"a": 4.794, "c": 8.109}, "sites": [["Ba", "1a", 0, 0, 0], ["Sr", "1b", 0, 0, 0.5], ["Au", "4h", "1/3", "2/3", 0.2694]], "relaxed_in": "r²SCAN", "starting_structure": "a guess, made by putting other elements into another crystal's structure, and relaxing or resizing it with learned potentials"}, "values": {"unscreened_plasma_energy_of_free_electrons_eV": 4.49, "least_unscreened_plasma_energy_over_polarisations_eV": 3.21, "polarisation_of_plasmon_and_onset": "across c", "lowest_plasmon_eV": 7.47, "interband_onset_eV": null, "reflectance_percent": {"450 nm": 38, "550 nm": 47, "633 nm": 45, "650 nm": 44}, "permittivity_at_633_nm": {"ε1": -0.84, "ε2": 15}, "dip_in_reflectance": {"wavelength_nm": 420, "reflectance_percent": 29}, "interband_ε2": {"0.5 eV": 34, "0.75 eV": 15, "1 eV": 5.4, "1.25 eV": 4.5, "1.5 eV": 8.0, "2 eV": 14, "3 eV": 5.9, "5 eV": 5.4}, "plasmonic_quality_−ε1/ε2_at_633_nm": 0.06, "colour_CIELAB": {"L*": 74, "a*": -6, "b*": 10, "C*": 12}, "sunlight_absorbed_by_an_opaque_piece_percent": 50, "daylight_through_a_10_nm_film_percent": 39, "width_of_hyperbolic_range_eV": 0.0, "absorption_of_a_small_sphere_in_water_um2_per_um3": {"400 to 700 nm": 22, "700 to 1350 nm": 13}, "mean_interband_ε2_from_800_to_2500_nm": 12}, "ground_state": {"method": "r²SCAN", "program": "dft", "energy_above_hull_meV_per_atom": 3, "magnetic_order": "none"}, "notes_on_the_results": {"notes": ["The free electrons' plasma energy is 4.49 eV (5.0 across c and 3.2 along c). The plasmon is given for light polarised across c, where the crystal conducts best. That polarisation's ε₁ first rises through zero at 1.33 eV, but with an ε₂ of 7.7 that is too damped to count as a plasmon. The lowest zero that is sharp, or has little loss, is the plasmon at 7.47 eV. By axis, the lowest plasmons are: 7.47 eV (a zero at 1.33 eV is too damped) across c and 5.96 eV (a zero at 1.42 eV is too damped) along c.", "Up to 8 eV, the mean ε₂ of the transitions between bands has local peaks of 15 at 1.9 eV and 9.3 at 3.6 eV. For light polarised across c, the ε₂ of the transitions between bands is already over 1 at 0.3 eV, the lowest energy that is looked at, so no onset is given. A clear window, in which it stays under 1 just above the plasmon, is looked for only where the plasmon lies under 5 eV.", "At 633 nm, by axis, ε is −3.9 + 20i across c and 5.2 + 3.6i along c. Depending on the polarisation, it reflects 58% across c and 21% along c, a contrast of 37 points.", "Between 0.5 and 5 eV, a small sphere of it in water absorbs with its most prominent peak at 1.24 eV, where its cross-section for each volume is 25 μm² per μm³ and ε is −2.6 + 3.6i for the polarisation that absorbs most. By 5 eV that cross-section has risen further, to 91. The sphere's plasmon needs ε₁ near −3.5 and a small ε₂.", "From 3.66 eV to 5.39 eV, ε₁ is negative for one polarisation and positive for another, and that is the widest of several such stretches. But to count as hyperbolic it has to be larger in size than ε₂ in both, and no such range is 0.05 eV wide. Within that stretch it comes nearest at 4.79 eV, where ε is −2.1 + 5.3i across c and 3.0 + 7.7i along c."]}, "run_times": {"this_property": ["r²SCAN single point with independent-particle optics (6 atoms, 486 k-points, 105 bands, k·p interpolation between the k-points): 65 s on 4 vCPUs (AMD EPYC)."]}}